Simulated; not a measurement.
{"fragment": "CH2NH", "formula": "CH3N", "face": "Ir(111)", "about": "Part of a network of reactions for the thermal atomic layer deposition of Ir on itself. The slab was cut from the crystal at rev-vdW-DF2's lattice (a = 3.859 Å), and is 11.1 Å thick, with its lowest 67% of atoms held. In rev-vdW-DF2's tests of this slab with Cl, CO and an adatom, a finer k-mesh than the energies' moved an energy of adsorption by up to 0.02 eV (1.0%), a wider cell (where the site was the same) by 0.05 eV (2.3%), and more held layers by 0.06 eV (2.9%), where the percentages are of those energies' mean size.", "method": "Plane-wave PAW DFT. rev-vdW-DF2 made the structures and vibrations, from starts that learned potentials proposed, and r²SCAN+rVV10, optB88-vdW and RPBE are single points on those structures. optB88-vdW is close kin to rev-vdW-DF2, so their agreement shows little, and RPBE has no dispersion, so it binds large fragments too weakly. A star marks what is adsorbed. Each fragment is alone in its cell on a clean face, where a film that grows is crowded and rough. Energies are electronic, with no zero-point energy unless they say so. The slab is Ir96, with its lowest 64 atoms held, in a cell of 1.03 nm² by 27.5 Å, with a dipole correction. Its k-mesh is 2×2 shifted for structures and 3×3 shifted for energies, which are extrapolated from a Gaussian smearing of 0.2 eV. Each energy had a search for lower electronic states. rev-vdW-DF2's also tested for a magnet, and the other methods have spin only where it found one. Free molecules and solids were relaxed in rev-vdW-DF2 too, in cells and meshes of their own, and each method has one cutoff for them and the slab. Atoms count as bonded within 1.22 times the sum of their covalent radii plus 0.1 Å, and hollows of different stacking aren't told apart. Wavenumbers are with the slab held still, so by the reduced mass the stretch of a bond to one of its atoms is too low, by up to about half where that atom is much the lighter.", "search": "The learned potential PET-MAD relaxed 40 starts, which were made by docking it at random sites. It then tried 16 changes to the lowest. Another learned potential relaxed 96 more starts. DFT relaxed 2 of the proposed structures.", "known_errors": ["Against 9 binding energies of H, O and small molecules on Ru, Rh and Ir, derived from measurements, the mean absolute error was 0.33 eV (29% of the mean size) in rev-vdW-DF2, 0.49 (43%) in r²SCAN+rVV10, 0.33 (29%) in optB88-vdW and 0.29 (25%) in RPBE. In rev-vdW-DF2, all of them were too strong. RPBE's error is mostly that of NH₃ and two alkanes, which it binds too weakly or not at all. In rev-vdW-DF2, 7 differences between them of over 0.2 eV (0.61 on average) were 25% off, and 100% had the right sign. So rev-vdW-DF2 missed our pass mark (0.2 eV and 25%, with differences under 50% off and 85% right in sign). Trends between faces are barely tested. No measured case had a halogen, a precursor or a large ligand, or was on Mo or a compound.", "A random 75 early fragments were searched again, about three times as hard and from another seed. In rev-vdW-DF2 that found a state over 0.1 eV lower (3% of a mean formation energy) in 6 of them, by at most 0.8 eV. The larger ones among them had had about 50 to 65 starts on PET-MAD, where later ones have 112."], "first_starts_that_became_something_else_on_PET-MAD": {"CHNH* + H*": 1}, "adsorption_energy_eV": {"reaction": "CH2NH(g) → CH2NH*", "rev-vdW-DF2": -1.91, "r²SCAN+rVV10": -2.17, "optB88-vdW": -1.81, "RPBE": -1.0, "range": "1.17 eV, 68% of their mean size (0.36 eV without RPBE)", "signs": "agree"}, "formation_energy_eV": {"reaction": "CH4(g) + NH3(g) → CH2NH* + 2 H2(g)", "rev-vdW-DF2": 0.49, "r²SCAN+rVV10": 0.51, "optB88-vdW": 0.54, "RPBE": 1.46, "range": "0.97 eV, 129% of their mean size (0.05 eV without RPBE)", "signs": "agree"}, "desorption": {"about": "Whole, by detailed balance with an ideal gas, assuming that every collision sticks with no barrier, on 15 sites a nm². It may react sooner. The adsorbate's atoms vibrate harmonically on a rigid slab, with imaginary modes and those under 50 cm⁻¹ raised to that, which understates the entropy of what is loosely bound.", "°C": [200, 300, 400], "rev-vdW-DF2_zero_point_change_on_adsorbing_eV": 0.09, "free_energy_of_adsorption_at_10_Pa_eV": {"rev-vdW-DF2": [-0.52, -0.24, 0.04], "r²SCAN+rVV10": [-0.78, -0.5, -0.22], "optB88-vdW": [-0.42, -0.14, 0.14], "RPBE": [0.4, 0.68, 0.95]}, "log10_rate_constant_per_s": {"rev-vdW-DF2": [-1.3, 2.0, 4.4], "r²SCAN+rVV10": [-4.1, -0.3, 2.4], "optB88-vdW": [-0.2, 2.9, 5.2], "RPBE": [8.4, 10.1, 11.2], "range": [12.5, 10.4, 8.8], "range_without_RPBE": [3.9, 3.2, 2.8]}}, "in_rev-vdW-DF2": {"bonded": "C to 1 Ir; N to 2 Ir", "bonds_to_the_slab_Å": {"C1–Ir(s)": [2.1], "N4–Ir(s)": [2.09, 2.09]}, "own_bonds_Å": {"C1–H2": 1.1, "C1–H3": 1.1, "C1–N4": 1.46, "N4–H5": 1.03}, "bader_charge_e": -0.29, "bader_charges_e": {"C1": 0.2, "H2": 0.04, "H3": 0.04, "N4": -0.95, "H5": 0.39}, "work_function_eV": {"clean": 5.75, "with_it": 5.08}, "d_band_centre_of_the_bonded_atoms_when_clean_eV": -2.13, "largest_move_of_a_slab_atom_Å": 0.11, "wavenumbers_cm-1": "224 273 369 493 569 708 750 977 1044 1111 1201 1409 2932 2999 3339", "poses_and_their_eV_above_it_on_the_structures_mesh": [["C to 1 Ir; N to 2 Ir", 0.0], ["N to 1 Ir", 0.42]], "structure_Å": "C1 0.00 0.00 2.03; H2 0.91 0.28 2.58; H3 -0.91 0.28 2.59; N4 0.00 -1.41 1.65; H5 0.00 -2.11 2.40; Ir(s) -0.02 0.79 0.08; Ir(s) -1.37 -1.64 0.08; Ir(s) 1.36 -1.65 0.08"}, "run_times": ["a search for a fragment's poses with the learned potential PET-MAD (101 atoms): 220 s on 16 vCPUs (AMD EPYC).", "relaxations with a learned potential, and not DFT (101 atoms): 10 s on one shared H100.", "rev-vdW-DF2 relaxation of a slab, 3 runs (96 to 101 atoms): 58 to 250 s each on 16 vCPUs (AMD EPYC).", "rev-vdW-DF2 single point on a slab, with a search for lower electronic states, 3 runs (96 to 101 atoms): 30 to 818 s each on 16 vCPUs (AMD EPYC).", "r²SCAN+rVV10 single point on a slab, with a search for lower electronic states, 2 runs (96 to 101 atoms): 206 to 348 s each on 16 vCPUs (AMD EPYC).", "optB88-vdW single point on a slab, with a search for lower electronic states, 2 runs (96 to 101 atoms): 52 to 76 s each on 16 vCPUs (AMD EPYC).", "RPBE single point on a slab, with a search for lower electronic states, 2 runs (96 to 101 atoms): 39 to 107 s each on 16 vCPUs (AMD EPYC).", "rev-vdW-DF2 force constants of an adsorbate by finite differences in the DFT code (101 atoms): 1,074 s on 16 vCPUs (AMD EPYC)."]}